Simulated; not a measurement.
{"formula": "C22H32N2O11", "space_group": "P1", "property": "refractive index and optical absorption", "method": {"name": "r²SCAN+rVV10 by independent particles, moved to HSE06's gap, without excitons, local fields, phonons or spin–orbit coupling", "program": "dft", "known_error": "In our tests on three crystals of molecules or rare-gas atoms the refractive index was 6 to 9% too high, partly because their relaxed cells are denser than the measured ones."}, "notes": ["The onsets rest on HSE06's gap, which is too narrow in such crystals, and leave out excitons, which lower a real edge and so take back much of that error, or reverse it. In our two tests, that gap lay 0.3 and 0.4 eV above the measured edge of absorption.", "Coordinates of k are in the reciprocal axes of the conventional cell.", "The remaining notes are on the crystal's structure and ground state.", "In a crystal of molecules, the gap in r²SCAN+rVV10 was typically 35 to 45% narrower than by G₀W₀ in our tests."], "values": {"refractive_index_at_long_wavelengths": 1.65, "electronic_permittivity": 2.72, "refractive_index_at_589_nm": 1.68, "refractive_index_at_589_nm_by_polarisation": {"at 3° from b": 1.62, "at 29° from a": 1.68, "at 24° from c": 1.72}, "birefringence_at_long_wavelengths": 0.086, "birefringence_at_589_nm": 0.099, "abbe_number": 35, "onset_of_direct_absorption_at_1_per_μm_eV": 5.58, "onset_above_band_gap_eV": 0.07, "onset_of_direct_absorption_at_10_per_μm_eV": 5.6, "direct_absorption_at_589_nm_per_μm": 0, "efficiency_of_an_ideal_solar_cell_0.5_μm_thick_by_direct_absorption_percent": 0.0}, "structure": {"cell": {"a": 6, "b": 7.956, "c": 12.275, "alpha": 82.41, "beta": 84.38, "gamma": 89.57}, "sites": [["C", "1a", 0, 0, 0], ["C", "1a", 0.0037, 0.5692, 0.4971], ["C", "1a", 0.0084, 0.1454, 0.8141], ["C", "1a", 0.0089, 0.6631, 0.6849], ["C", "1a", 0.1095, 0.9548, 0.1061], ["C", "1a", 0.1093, 0.1054, 0.9116], ["C", "1a", 0.1114, 0.5761, 0.6024], ["C", "1a", 0.1133, 0.6746, 0.7799], ["C", "1a", 0.1466, 0.7647, 0.1236], ["C", "1a", 0.3195, 0.5001, 0.6157], ["C", "1a", 0.3194, 0.5977, 0.7932], ["C", "1a", 0.3521, 0.0185, 0.5732], ["C", "1a", 0.4229, 0.5103, 0.7112], ["C", "1a", 0.4386, 0.0552, 0.4517], ["C", "1a", 0.4739, 0.3288, 0.1397], ["C", "1a", 0.6601, 0.9645, 0.4279], ["C", "1a", 0.6942, 0.4278, 0.1168], ["C", "1a", 0.6885, 0.9732, 0.8927], ["C", "1a", 0.7855, 0.4353, -0.0037], ["C", "1a", 0.7883, 0.935, 0.9905], ["C", "1a", 0.7989, 0.0785, 0.8045], ["C", "1a", 0.9773, 0.3869, 0.4742], ["H", "1a", 0.0351, 0.7453, 0.8429], ["H", "1a", 0.0725, 0.6555, 0.3397], ["H", "1a", 0.0913, 0.2313, 0.7466], ["H", "1a", 0.1135, 0.0426, 0.4055], ["H", "1a", 0.185, 0.0707, 0.5879], ["H", "1a", 0.2709, 0.1599, 0.9201], ["H", "1a", 0.2718, 0.0191, 0.0986], ["H", "1a", 0.2611, 0.8718, 0.3888], ["H", "1a", 0.3099, 0.573, 0.072], ["H", "1a", 0.3151, 0.0532, 0.3005], ["H", "1a", 0.3435, 0.8823, 0.6006], ["H", "1a", 0.4029, 0.4346, 0.5511], ["H", "1a", 0.3988, 0.6071, 0.8677], ["H", "1a", 0.4143, 0.4988, 0.36], ["H", "1a", 0.4659, 0.1913, 0.4278], ["H", "1a", 0.463, 0.0759, 0.6231], ["H", "1a", 0.5841, 0.4503, 0.7209], ["H", "1a", 0.5251, 0.9206, 0.8858], ["H", "1a", 0.604, 0.6274, 0.3539], ["H", "1a", 0.6675, 0.555, 0.1391], ["H", "1a", 0.6836, 0.5207, 0.9451], ["H", "1a", 0.7003, 0.855, 0.0597], ["H", "1a", 0.7217, 0.1101, 0.7284], ["H", "1a", 0.7839, 0.3107, 0.9688], ["H", "1a", 0.8046, 0.3727, 0.2693], ["H", "1a", 0.8199, 0.1772, 0.5195], ["H", "1a", 0.8523, 0.2138, 0.1927], ["H", "1a", 0.8364, 0.6255, 0.5043], ["H", "1a", 0.8499, 0.7256, 0.6732], ["H", "1a", 0.8872, 0.9107, 0.2379], ["H", "1a", 0.9571, 0.4833, 0.9835], ["H", "1a", 1.0159, 0.3849, 0.1688], ["O", "1a", 0.0319, 0.6736, 0.1965], ["O", "1a", 0.0839, 0.334, 0.3958], ["O", "1a", 0.142, 0.6584, 0.4082], ["O", "1a", 0.2997, 0.7101, 0.0547], ["O", "1a", 0.3051, 0.4005, 0.0978], ["O", "1a", 0.4744, 0.1851, 0.1924], ["O", "1a", 0.5762, 0.5085, 0.3482], ["O", "1a", 0.6685, 0.8514, 0.3662], ["O", "1a", 0.8222, 0.0121, 0.4757], ["O", "1a", 0.8336, 0.296, 0.5452], ["O", "1a", 0.9814, 0.0043, 0.1996], ["N", "1a", 0.2721, 0.0021, 0.3816], ["N", "1a", 0.8532, 0.3441, 0.1915]], "relaxed_in": "r²SCAN+rVV10", "starting_structure": "a measured one from the Crystallography Open Database"}, "ground_state": {"method": "r²SCAN+rVV10", "program": "dft", "energy_above_hull_meV_per_atom": 135, "magnetic_order": "none"}, "notes_on_the_results": {"notes": ["Every transition is moved up by 0.85 eV, which makes the least direct gap 5.58 eV, as in HSE06. The band gap in HSE06 is 5.52 eV, and without phonons nothing is absorbed between the two.", "The transition across r²SCAN+rVV10's least direct gap, at the zone-boundary point k = (0, 0, 0.5), is weak: its Kane energy 2|p|²/m is 0.04 eV, as a mean over polarisations. The first transition at that point whose mean Kane energy is 1 eV or more lies 0.03 eV higher. But absorption is strong just above that gap, so the transition across the least direct gap doesn't describe the edge.", "The polarisations' onsets lie close together: their spread, from where one reaches 1 per μm to where all do, is 0.02 eV.", "Up to 13 eV, the mean ε₂, smoothed by 0.1 eV, has peaks of 4.6 at 6.0 eV, 1.4 at 7.8 eV and 1.4 at 8.2 eV.", "The remaining notes are on the crystal's structure and ground state.", "Its volume ends 6% smaller than in the measured structure from which it began. The calculation leaves out thermal and zero-point expansion."]}, "run_times": {"this_property": ["HSE06 single point with band energies (67 atoms, 12 k-points, bands at 6 k-points): 76 s on 32 vCPUs (Intel Xeon).", "r²SCAN+rVV10 single point with independent-particle optics (67 atoms, 32 k-points, 247 bands, k·p interpolation between the k-points): 49 s on 16 vCPUs (AMD EPYC).", "r²SCAN+rVV10 single point with independent-particle optics (67 atoms, 32 k-points, 1 k-point for the optics, 104 empty bands): 50 s on 16 vCPUs (AMD EPYC).", "Together these used 67 vCPU-minutes."]}}